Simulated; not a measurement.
{"formula": "BiB3O6", "space_group": "Pca2_1", "property": "point defect", "of": {"defect": "interstitial Bi"}, "method": {"name": "HSE06 supercell at one k-point, with the atoms held where r²SCAN left them after a search in PBEsol, and corrected for its size", "program": "VASP 6.6.1, with our DFT code for the band gap and the permittivities, and pydefect 0.10.1 for the correction"}, "notes": ["Charges from +5 to −1 were calculated, in a supercell of 160 atoms whose images lie 8.9 Å apart. There, at one mean-value k-point, away from Γ, VASP relaxed 27 defect structures with PBEsol, and then, with r²SCAN, the best at each charge that the defect held. A relaxation stops, often at its first step in the second functional, once it is predicted to gain under 4 meV more in the first or 8 meV in the second, and that gain is counted. One that runs out of steps may have up to 50 meV left. The size correction (after Kumagai and Oba) uses a static permittivity of 16 to 27 by axis.", "Each charge's spin was chosen at a k-point that splits degenerate levels, and in PBEsol unless another came close there, so a higher one may be the true one. Only its likeliest places were calculated, so a lower one may have been missed. Only the nearest neighbours are listed, so longer bonds may be left out.", "The remaining notes are on the crystal's structure and ground state.", "With spin–orbit coupling a gap in r²SCAN is usually too narrow, so it needn't be nearer the real one than the gap without."], "caution": "Some of these results are doubtful; see the notes after them.", "structure": {"cell": {"a": 18.464, "b": 4.461, "c": 4.288}, "sites": [["Bi", "4a", 0.1622, 0.1548, 0], ["B", "4a", 0.0016, 0.8245, 0.0808], ["B", "4a", 0.0723, 0.6717, 0.5529], ["B", "4a", 0.2128, 0.634, 0.5298], ["O", "4a", 0.0181, 0.8722, 0.7263], ["O", "4a", 0.0602, 0.3617, 0.628], ["O", "4a", 0.0679, 0.7365, 0.2231], ["O", "4a", 0.1458, 0.7572, 0.6621], ["O", "4a", 0.2116, 0.3093, 0.5374], ["O", "4a", 0.2244, 0.7466, 0.2114]], "relaxed_in": "r²SCAN", "starting_structure": "a calculated one from the Materials Project"}, "values": {"host_band_gap_eV": 5.37, "stable_charges": [5, 3, 1, 0, -1], "transition_levels": [{"charges": "+5/+3", "above_valence_band_eV": 0.72, "below_conduction_band_eV": 4.65}, {"charges": "+3/+1", "above_valence_band_eV": 3.04, "below_conduction_band_eV": 2.33}, {"charges": "+1/0", "above_valence_band_eV": 4.4, "below_conduction_band_eV": 0.98}, {"charges": "0/-1", "above_valence_band_eV": 5.15, "below_conduction_band_eV": 0.22}]}, "ground_state": {"method": "r²SCAN", "program": "our DFT code", "energy_above_hull_meV_per_atom": 0, "magnetic_order": "none"}, "notes_on_the_results": {"notes": ["VASP then ran HSE06 on seven of the defect's structures and on the perfect cell, with the atoms held. Those are the states that were stable in r²SCAN or might become so, and the hybrid hasn't tested any other charge. The valence-band top is the perfect cell's highest level, moved by r²SCAN's step from its k-point to the true top, and the gap of 5.4 eV is HSE06's by our DFT code. These values leave out spin–orbit coupling, which narrows the ground state's gap by 1.05 eV.", "As the Fermi level rises through the gap, the defect's charge goes from +5 to +3, then +1, then 0, then −1. (+5/+3) lies 0.72 eV above the valence-band top and 4.65 eV below the conduction-band bottom. It takes more than one electron at once (negative U), and there the charge +4 lies 0.19 eV higher. (+3/+1) lies 3.04 eV above the valence-band top and 2.33 eV below the conduction-band bottom. It takes more than one electron at once (negative U), and there the charge +2 lies 0.38 eV higher. (+1/0) lies 4.40 eV above the valence-band top and 0.98 eV below the conduction-band bottom. (0/−1) lies 5.15 eV above the valence-band top and 0.22 eV below the conduction-band bottom.", "Counting from the valence-band top, the study from r²SCAN's energies, in the same gap, has (+5/+4) at 0.74 eV; (+4/+3) at 0.78 eV; (+3/+1) at 3.12 eV; (+1/0) at 4.49 eV; (0/−1) at 5.18 eV.", "At a charge of +3, it has 5 O at 2.19 to 2.55 Å, and one Bi atom has moved 1.0 Å away from it. At a charge of +1, it has 4 O at 2.12 to 2.45 Å, and one Bi atom has moved 1.1 Å away from it. At a charge of +5, it has 4 O at 2.15 to 2.29 Å and 1 B at 2.62 Å, and one O atom has moved 1.7 Å away from it. At a charge of 0, with one unpaired electron and 69% of the atoms' spin on one Bi, it has 4 O at 2.12 to 2.47 Å, and one Bi atom has moved 1.0 Å away from it. At a charge of −1, it has 4 O at 2.13 to 2.52 Å, and one Bi atom has moved 1.0 Å away from it.", "At a charge of +5, HSE06 leaves a force of 0.8 eV/Å, net of any in the perfect cell, on an atom, so that state might gain up to some tenths of an eV by relaxing.", "At a charge of +5 the correction for the cell's size is 2.1 eV. It takes the charge as a point, and hasn't been tested here at so high a charge, so what rests on that state is less sure than usual.", "In the study in r²SCAN, the last hole at a charge of +5 is bound hardly more deeply, if at all, than one that traps itself in the perfect crystal, which gains 0.62 eV with its self-interaction avoided. So it may belong or pass to the host, and that charge may not be stable. In the study in r²SCAN, the last electron at a charge of −1 is bound hardly more deeply, if at all, than one that traps itself in the perfect crystal, which gains 0.61 eV with its self-interaction avoided. So it may belong or pass to the host, and that charge may not be stable. In such a compound of Bi, HSE06's gap may be too wide as well as too narrow, and the levels' depths err with it.", "The remaining notes are on the crystal's structure and ground state.", "Without spin–orbit coupling, a wide gap in r²SCAN of an oxide of Bi is typically within about 10% of the measured edge of absorption."], "on_the_method": {"known_error": "This sort of defect wasn't checked systematically, but donors' levels deeper than 0.1 eV were 0.3 eV from measured ones on average, and anion vacancies' 0.5 eV."}}, "run_times": {"this_property": ["Our DFT code, r²SCAN single point (40 atoms, 30 k-points): 19 s on 4 vCPUs (AMD EPYC).", "Our DFT code, HSE06 single point with band energies (40 atoms, 18 k-points, bands at 5 k-points): 3.0 min on 16 vCPUs (AMD EPYC).", "Our DFT code, r²SCAN single point with band energies (40 atoms, 50 k-points, bands at 4 k-points): 15 s on 16 vCPUs (AMD EPYC).", "Our DFT code, r²SCAN DFPT Γ-point phonons, permittivity and Born charges with their ground state (40 atoms, 30 k-points, further k-points of its own for the field's response): 2.3 min on 16 vCPUs (AMD EPYC).", "pydefect, finite-size charge corrections, 43 runs: 2 to 4 s each on 4 vCPUs (AMD EPYC), summing to 2.3 min.", "Its runs, timed or not, include those on the perfect crystal, and the semilocal search for the defect's structures."]}}